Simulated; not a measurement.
{"series": "The resistivity of foreign atoms on the W site 16k of W5Si3", "what_changes": "the foreign element", "about": "These values are gathered from the members' own records, and the series may have further members that aren't given here. A pair of members is compared in the methods that have both. The methods disagree on it if two put it in opposite orders, each by more than any stated margin, and it's otherwise too close to tell if one is within that margin. Signs are counted likewise. A percentage is null where the mean size is within the margin. Agreement between methods doesn't show that they're right.", "quantities": [{"quantity": "the added resistivity in the dilute limit, in µΩ·cm per at.%, as a mean over directions", "methods_and_checks": ["The cold residual resistivity of a lone relaxed defect, by plane-wave PAW DFT, with no spin–orbit coupling. This method passed its lab check on elemental metals. The main method differed from the measured residual resistivities of 67 solutes and vacancies, in 12 elemental metals, by 30% on average, where our limit for passing is 35%. The 6 vacancies were off by a factor of 1.6 on average (5 too high), and the 12 solutes in cobalt by a factor of 1.6 on average (11 too low). The worst was a magnetic solute, too low by a factor of 4.9 in r²SCAN, but within a quarter in three other functionals. The main method differed from 6 less certain values, among them Ru's only two, by a factor of 2.3 on average. We found no measurement for Rh, Ir or a compound."], "members": [{"member": "C bound to a vacancy on the W site 16k", "note": "Spin–orbit coupling, which these values lack, raises the small cell's by 26%.", "r²SCAN": 50.9, "PBEsol": 50.2, "RPBE": 51.1, "LAK": 51.7}, {"member": "N in a hole 2.1 Å from a vacancy on the W site 16k", "note": "Spin–orbit coupling, which these values lack, raises the small cell's by 27%.", "r²SCAN": 59.8, "PBEsol": 60.2, "RPBE": 61.2, "LAK": 59.6}, {"member": "O bound to a vacancy on the W site 16k", "note": "Spin–orbit coupling, which these values lack, raises the small cell's by 22%.", "r²SCAN": 53.9, "PBEsol": 53.7, "RPBE": 54.2, "LAK": 54.1}, {"member": "Cl bound to a vacancy on the W site 16k", "note": "Spin–orbit coupling, which these values lack, raises the small cell's by 25%.", "r²SCAN": 54.0, "PBEsol": 52.6, "RPBE": 54.6, "LAK": 55.0}], "agreement": {"margin": 0.1, "all methods": {"on_each_member's_sign": {"agree": 4, "disagree": 0}, "on_each_pair's_order": {"agree": 5, "disagree": 1}}, "PBEsol against r²SCAN": {"on_each_member's_sign": {"agree": 4, "disagree": 0}, "on_each_pair's_order": {"agree": 5, "disagree": 0, "too_close_to_tell": 1}, "mean_difference": -0.475, "mean_absolute_difference_as_percent_of_the_mean_size": 1.2, "mean_absolute_difference_in_changes_between_members_as_percent_of_their_mean_size": 22.0}, "RPBE against r²SCAN": {"on_each_member's_sign": {"agree": 4, "disagree": 0}, "on_each_pair's_order": {"agree": 5, "disagree": 0, "too_close_to_tell": 1}, "mean_difference": 0.625, "mean_absolute_difference_as_percent_of_the_mean_size": 1.1, "mean_absolute_difference_in_changes_between_members_as_percent_of_their_mean_size": 14.6}, "LAK against r²SCAN": {"on_each_member's_sign": {"agree": 4, "disagree": 0}, "on_each_pair's_order": {"agree": 5, "disagree": 0, "too_close_to_tell": 1}, "mean_difference": 0.45, "mean_absolute_difference_as_percent_of_the_mean_size": 1.0, "mean_absolute_difference_in_changes_between_members_as_percent_of_their_mean_size": 15.7}}}]}